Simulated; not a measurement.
{"formula": "LiFeI4", "space_group": "P-42c", "property": "effective masses", "method": {"name": "r²SCAN+U+rVV10 without spin–orbit coupling or phonons, as the bare bands' conductivity masses, averaged over each edge's carriers at 300 K", "program": "The DFT code and BoltzTraP2 26.3.1"}, "notes": ["A carrier's mass is the harmonic mean over directions.", "The distance to the next band is the least at one k-point, among the states within 0.1 eV of the edge.", "Spin–orbit coupling on its heavy atoms can change the masses markedly.", "The moments are held in their order, which a real crystal may have lost at 300 K. Another order, even of nearly the same energy, can halve or double a heavy mass.", "Values are capped at 50 mₑ. A heavier mass is only rough, and the interpolation's noise can make it far too light.", "These masses can depend strongly on the U, and with the same U two codes differed by a quarter in one of our tests. Real carriers in such a crystal may hop as small polarons, which are left out.", "The remaining notes are on the crystal's structure and ground state.", "In our tests on five chlorides and bromides, the gap in r²SCAN with a U was up to 1.5 eV too narrow.", "With spin–orbit coupling a gap in r²SCAN+U+rVV10 is usually too narrow, so it needn't be nearer the real one than the gap without.", "r²SCAN+U+rVV10 can choose the wrong magnetic order, or give one to a crystal that really has none."], "caution": "Some of these results are doubtful; see the notes after them.", "values": {"electron_mass_mₑ": 11, "electron_masses_by_direction_mₑ": {"in the ab plane": 8.1, "along c": "over 50"}, "electron_density_of_states_mass_mₑ": 8.9, "effective_density_of_conduction_states_at_300_K_per_cm3": 6.6e+20, "conduction_bottom_at": "R", "distance_to_the_next_conduction_band_of_its_spin_eV": 0.0, "hole_mass_mₑ": 2.5, "hole_masses_by_direction_mₑ": {"in the ab plane": 2.9, "along c": 1.9}, "hole_density_of_states_mass_mₑ": 3.7, "effective_density_of_valence_states_at_300_K_per_cm3": 1.8e+20, "valence_top_at": "X", "distance_to_the_next_valence_band_of_its_spin_eV": 0.12}, "structure": {"cell": {"a": 6.23, "c": 11.718}, "sites": [["Li", "2e", 0, 0, 0], ["Fe", "2b", 0.5, 0, 0.25], ["I", "8n", 0.2512, 0.2688, 0.6274]], "relaxed_in": "r²SCAN+U+rVV10 (U = 2.5 eV on Fe)", "starting_structure": "a calculated one, made by putting other elements into a structure from the Materials Project or the Crystallography Open Database and relaxing it with the learned potential PET-OMat"}, "ground_state": {"method": "r²SCAN+U+rVV10", "program": "dft", "energy_above_hull_meV_per_atom": 64, "magnetic_order": "antiferromagnetic"}, "notes_on_the_results": {"notes": ["Electrons, whose edge lies at R: 8.12 mₑ in the ab plane and 53 along c, with a harmonic mean of 11.3. Their density-of-states mass, with all bands and valleys, is 8.86 mₑ. At the edge's own wavevector, the next band of its spin lies 0.09 eV higher. Among the states within 0.1 eV of the edge, that vertical distance falls to zero."], "on_the_method": {"known_error": "We have no test on magnets or on bands as narrow as its electrons', whose masses depend strongly on the functional and the U, and whose real carriers often hop as small polarons."}}, "run_times": {"this_property": ["r²SCAN+U+rVV10 single point with band energies, 5 runs (12 atoms, 100 k-points, spin-polarised): from 19 s (bands at 38 k-points) to 5.5 min (bands at 320 k-points) on 16 vCPUs, summing to 12 min.", "BoltzTraP2, band interpolation and Boltzmann transport (12 atoms, 24 bands, 451 irreducible k-points): 6 s on 4 vCPUs (Intel Xeon).", "Together these used 3.2 vCPU-hours."]}}